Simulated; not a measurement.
{"formula": "NpTiS3", "space_group": "Pnma", "property": "orbital make-up of the electronic states", "method": {"name": "r²SCAN, with Löwdin's projections of the states", "program": "our DFT code", "known_error": "In our tests on 61 crystals, our DFT code and VASP agreed within 0.05 eV on a centre and 1 point on a share nine times in ten, but another choice of orbitals often changes a share by 10 to 60% of itself, and typically moves a centre by 0.1 eV, or by 0.3 for an early metal's d and 0.7 for a metal's p."}, "notes": ["Our DFT code projects the states on free atoms' orbitals, made orthogonal by Löwdin's method, and our own script averages over energy, so counts and shares are approximate.", "A shell's centre is the mean energy of the middle 80% of its filled states, over all its element's atoms, and its marks are the means around their 10% and 90% points. Its count includes its share of the bonds, so a formally empty shell has one too.", "Energies are from the Fermi level, and states are counted down to −12 eV, or −17 for Np 6d, Ti 3d and S 3p. A shell may have gaps between its marks, so its centre is a mean and needn't be a level. Weight in a distant band can pull a mark far out, and the centre too.", "In reality the 5f states of Np are much changed by spin–orbit coupling and by correlation, which are left out, so their figures are only a rough guide.", "Densities of states are of both spins, and are converged to about 5%, except beside narrow peaks and in dips. Those at the Fermi level are averaged over about 0.1 eV, so beside a steep edge they take in its tail.", "The rest of the states lies in shells that aren't named, such as most elements' outer s, or in no orbital, as between the atoms. Most metals' empty p shells aren't projected on, so their neighbours' counts and shares take in part of that weight.", "The d shell of Np is wide enough to take in part of the neighbours' states, so its weight in the filled states and at the Fermi level can be too high.", "The remaining notes are on the crystal's structure and ground state.", "A partly filled 5f shell has several states in r²SCAN, and a calculation can end in one that is up to 0.1 eV per atom above the lowest, with another gap and another ranking of the magnetic orders.", "The ground state's moments on neptunium are the spins alone, without the orbital moments that spin–orbit coupling brings. The real moments on neptunium, and their order, may be quite different, or they may vanish.", "r²SCAN puts the filled 5f levels of neptunium too high and the empty ones too low, which can close a gap.", "Without a U, r²SCAN can turn an insulating sulfide or selenide with moments into a metal, as r²SCAN did GaV₄S₈ in our tests, though most such metals had no gap in HSE06 either.", "r²SCAN can give a metal moments that are too large, or that the real one lacks, and can choose the wrong order."], "values": {"filled_shells": {"Np 6d": {"electrons_per_atom": 2.0, "centre_eV": null, "lower_mark_eV": null, "upper_mark_eV": -2.1}, "Np 5f": {"electrons_per_atom": 4.2, "centre_eV": -0.92, "lower_mark_eV": -2.3, "upper_mark_eV": -0.7}, "Ti 3d": {"electrons_per_atom": 2.7, "centre_eV": -2.97, "lower_mark_eV": null, "upper_mark_eV": -0.2}, "S 3p": {"electrons_per_atom": 4.6, "centre_eV": -3.91, "lower_mark_eV": -5.7, "upper_mark_eV": -2.1}}, "states_at_the_fermi_level_per_eV_per_atom": 0.27, "mean_states_per_eV_per_atom_in_ranges_from_the_fermi_level": {"−1.5 to 0 eV": 0.69, "−0.3 to 0 eV": 0.51, "0 to 0.3 eV": 0.21, "0 to 1.5 eV": 0.9}, "shares_at_the_fermi_level_percent": {"Ti 3d": 65, "S 3p": 13, "Np 5f": 11, "Np 6d": 7, "the rest": 4}, "states_at_the_fermi_level_per_eV_per_atom_of_its_element": {"Np 6d": 0.095, "Np 5f": 0.14, "Ti 3d": 0.86, "S 3p": 0.06}}, "structure": {"cell": {"a": 7.856, "b": 3.732, "c": 13.176}, "sites": [["Np", "4c", 0.0853, 0.25, 0.1724], ["Ti", "4c", 0.3532, 0.25, 0.9507], ["S", "4c", 0.1971, 0.25, 0.7882], ["S", "4c", 0.3397, 0.25, 0.508], ["S", "4c", 0.474, 0.25, 0.1161]], "relaxed_in": "r²SCAN", "starting_structure": "a calculated one from the Alexandria database"}, "ground_state": {"method": "r²SCAN", "program": "our DFT code", "energy_above_hull_meV_per_atom": 31, "magnetic_order": "antiferromagnetic"}, "notes_on_the_results": {"notes": ["Part of Np 6d lies far down, among the s bands, which pull its lower mark down to −13.4 eV, and can pull its centre too, which comes out at −5.54 eV, so neither is given as a value.", "Part of Ti 3d lies far down, among the s bands, which pull its lower mark down to −7.7 eV, so that isn't given as a value.", "Within 1.5 eV of the Fermi level the density of states, per eV and atom and averaged over about 0.1 eV, is highest (2.18) at −0.80 eV. It stays above half of that from −1.03 to −0.68 eV. Within 1.5 eV of the Fermi level it is lowest (0.095) at −1.25 eV."]}, "run_times": {"this_property": ["Our DFT code, r²SCAN single point with density of states (20 atoms, 150 k-points, 810-point k-mesh for the density of states, spin-polarised): 13 min on 16 vCPUs (Intel Xeon)."]}}